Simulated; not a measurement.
{"formula": "(NH4)2PO3F·H2O", "space_group": "P2_1/c", "property": "spin–orbit splittings at the band edges", "method": {"name": "r²SCAN with spin–orbit coupling", "program": "dft", "known_error": "In our tests on 11 semiconductors with no atom heavier than tellurium, r²SCAN's split-off energies were typically 5% under the measured ones (in Carrier and Wei, arXiv:cond-mat/0403409), while its gaps are usually too narrow, and its spin splittings have had only one test against measurement (Sakano et al., arXiv:1205.3005)."}, "notes": ["The bands, and so the gap, were made self-consistent with spin–orbit coupling, with no atom moved.", "The crystal has an inversion, which with time reversal keeps every level twofold, so no band's spins are split.", "Coordinates of k are in the reciprocal axes of the conventional cell.", "The remaining notes are on the crystal's structure and ground state.", "In a crystal of molecules, the gap in r²SCAN+rVV10 was typically 35 to 45% narrower than by G₀W₀ in our tests."], "values": {"r²SCAN_gap_without_the_coupling_eV": 5.64, "r²SCAN_gap_with_the_coupling_eV": 5.64, "valence_top_at": "near k = (0.42, 0, −0.08)", "conduction_bottom_at": "Γ", "valence_spin_splitting_meV": 0, "valence_spin_splitting_coefficient_α_eV_Å": 0, "conduction_spin_splitting_meV": 0, "conduction_spin_splitting_coefficient_α_eV_Å": 0}, "structure": {"cell": {"a": 6.194, "b": 8.169, "c": 12.647, "beta": 99.34}, "sites": [["N", "4e", 0.1795, 0.1823, 0.3551], ["N", "4e", 0.214, 0.6796, 0.402], ["H", "4e", 0.0558, 0.7154, 0.4072], ["H", "4e", 0.0412, 0.1119, 0.3305], ["H", "4e", 0.1734, 0.2115, 0.8101], ["H", "4e", 0.1931, 0.2091, 0.4362], ["H", "4e", 0.2129, 0.5893, 0.345], ["H", "4e", 0.2878, 0.6378, 0.4768], ["H", "4e", 0.3014, 0.7222, 0.8787], ["H", "4e", 0.335, 0.0681, 0.0941], ["H", "4e", 0.3098, 0.1088, 0.3433], ["H", "4e", 0.399, 0.5693, 0.6778], ["P", "4e", 0.2984, 0.0803, 0.6379], ["O", "4e", 0.157, 0.0362, 0.7209], ["O", "4e", 0.2233, 0.2342, 0.5755], ["O", "4e", 0.3837, 0.546, 0.6011], ["O", "4e", 0.4582, 0.5732, 0.8217], ["F", "4e", 0.2538, 0.5626, 0.0509]], "relaxed_in": "r²SCAN+rVV10", "starting_structure": "a measured one from the Crystallography Open Database"}, "ground_state": {"method": "r²SCAN+rVV10", "program": "dft", "energy_above_hull_meV_per_atom": 11, "magnetic_order": "none"}, "notes_on_the_results": {"notes": ["Without the coupling, neither edge is a threefold level that lies clear of the other bands, so no split-off energy is given."]}, "run_times": {"this_property": ["r²SCAN single point, 2 runs (72 atoms): 10 s (16 k-points) and 27 s (72 k-points) on 16 vCPUs (Intel Xeon).", "r²SCAN single point with band energies, 2 runs (72 atoms, 16 k-points): 25 s (bands at 28 k-points) and 33 s (bands at 90 k-points) on 16 vCPUs (Intel Xeon).", "r²SCAN+SOC single point with band energies (72 atoms, 16 k-points, with a search for the band edges over many further k-points): 23 s on 16 vCPUs (AMD EPYC).", "Together these used 31 vCPU-minutes."]}}